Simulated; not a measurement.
{"formula": "Tl2AsHSe4", "space_group": "P1", "property": "Bader charges", "method": {"name": "r²SCAN+rVV10, with Bader's analysis of the density", "program": "our DFT code", "known_error": "In our tests on over 100 crystals, our DFT code's and VASP's mean charges of an element differed by 0.01 e in the median, and by about 0.3 e at most, in perchlorates, where our DFT code's match a calculation with all the electrons."}, "notes": ["Sites are numbered by element in the order of the structure's list, and are given only where an element's atoms differ by 0.05 e or more.", "A Bader charge is not an oxidation state: in a salt it's usually smaller, and in an alloy it also counts how the atoms share the space.", "Our own script averages the atoms' charges, and gives any maximum of the density on a bond between two like atoms of a non-metal or metalloid to those atoms.", "The values leave out spin–orbit coupling.", "The remaining notes are on the crystal's structure and ground state.", "Without spin–orbit coupling, a narrow gap in r²SCAN+rVV10 of a compound of Sb, Te, Hg or Tl can be too wide as well as too narrow."], "values": {"mean_charges_e": {"Tl": 0.56, "As": 0.55, "H": -0.01, "Se": -0.41}, "charges_of_unlike_sites_e": {"Se1": -0.12, "Se2": -0.55, "Se3": -0.49, "Se4": -0.51}, "mean_basin_volumes_Å3": {"Tl": 30.4, "As": 18.3, "H": 6.2, "Se": 30.7}}, "structure": {"cell": {"a": 6.373, "b": 6.474, "c": 6.596, "alpha": 109.49, "beta": 102.82, "gamma": 115.8}, "sites": [["Tl", "1a", 0, 0, 0], ["Tl", "1a", 0.3505, 0.5406, 0.8708], ["As", "1a", 0.8408, 0.5349, 0.3697], ["H", "1a", 0.3674, 0.9278, 0.4767], ["Se", "1a", 0.2686, 0.6455, 0.39], ["Se", "1a", 0.5556, 0.177, 0.9896], ["Se", "1a", 0.7586, 0.4101, 0.6529], ["Se", "1a", 0.8433, 0.916, 0.4459]], "relaxed_in": "r²SCAN+rVV10", "starting_structure": "a calculated one from the Alexandria database"}, "ground_state": {"method": "r²SCAN+rVV10", "program": "our DFT code", "energy_above_hull_meV_per_atom": 33, "magnetic_order": "none"}, "run_times": {"this_property": ["Our DFT code, r²SCAN+rVV10 single point with Bader charges (8 atoms, 6×6×6 k-mesh): 9 s on 16 vCPUs (AMD EPYC)."]}}